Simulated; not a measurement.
{"formula": "Ba2Au7Ga12", "space_group": "P-3", "property": "relaxed structure and formation energy", "method": {"name": "r²SCAN", "program": "our DFT code", "known_error": "On alloys and other crystals with few anions or none in our tests, it missed measured formation enthalpies by 0.05 eV per atom and volumes by 1.5% on average. Its competing phases and elements may have used any of our builds. Put on one zero, their energies agreed within 0.13 meV per atom in nine of ten, but about one magnetic run in fifty ended in another state."}, "notes": ["A learned potential took the relaxation's first steps, and DFT finished it. No distortion of lower symmetry was looked for, except any that an order of spins or orbitals brings, so the crystal may be unstable against one.", "The values with spin–orbit coupling rest on a further run, with no atom moved. All the others leave it out. In our tests on six compounds, our DFT code and VASP differed by 0.01 eV per atom on average in the coupling's effect on the formation energy.", "The hull is built from a list of measured and predicted phases of these elements, in the same method. Most of those were relaxed by a learned potential and then loosely by DFT, which in a few left the potential's cell as it was.", "In our tests the cohesive energies of 22 transition metals missed by 0.4 eV per atom on average, and a compound carries its elements' errors in proportion.", "The states at the Fermi level are averaged over about 0.1 eV.", "A label such as Au1 counts that element's sites, in the structure's order.", "The formation energy is relative to bcc Ba, fcc Au and α-Ga.", "Our list of phases has no other structure of this formula, so none was compared."], "structure": {"cell": {"a": 10.485, "c": 4.458}, "sites": [["Ba", "2d", "1/3", "2/3", 0.2453], ["Au", "1a", 0, 0, 0], ["Au", "6g", 0.0893, 0.398, 0.7265], ["Ga", "6g", 0.0689, 0.6378, 0.7651], ["Ga", "6g", 0.128, 0.2611, 0.2399]], "relaxed_in": "r²SCAN", "before_relaxation": {"source": "a calculated one from the Alexandria database", "space_group": "P-3", "cell": {"a": 10.648, "c": 4.501}, "sites": [["Ba", "2d", "1/3", "2/3", 0.2443], ["Au", "1a", 0, 0, 0], ["Au", "6g", 0.0923, 0.3993, 0.7364], ["Ga", "6g", 0.0682, 0.6365, 0.7594], ["Ga", "6g", 0.1275, 0.2582, 0.2511]]}}, "values": {"formation_energy_eV_per_atom": -0.379, "energy_above_hull_meV_per_atom": 37, "cohesive_energy_eV_per_atom": 3.34, "band_gap_eV": 0.0, "states_at_fermi_level_per_eV_per_atom": 0.37, "unenhanced_sommerfeld_coefficient_mJ_per_K2_per_mol_of_atoms": 0.87, "density_g_per_cm3": 9.74, "volume_Å3_per_atom": 20.21, "magnetic_order": "none", "formation_energy_with_spin_orbit_eV_per_atom": -0.397, "band_gap_with_spin_orbit_eV": 0.0, "states_at_fermi_level_with_spin_orbit_per_eV_per_atom": 0.36, "dimensions_of_bonding": 3, "is_polar": false, "nearest_neighbours_Å": {"Au–Ga": 2.6, "Ba–Ga": 3.39}, "neighbours": {"Ba": "12 Ga at 3.39 to 3.81 Å and 6 Au (3 at 3.45 and 3 at 3.55 Å)", "Au1": "6 Ga at 2.60 Å", "Au2": "7 Ga at 2.62 to 2.84 Å and 2 Ba at 3.45 and 3.55 Å", "Ga1": "4 Au at 2.63 to 2.72 Å, 5 Ga at 2.75 to 3.44 Å and 3 Ba (1 at 3.39, 1 at 3.51 and 1 at 3.81 Å)", "Ga2": "4 Au at 2.60 to 2.84 Å, 7 Ga at 2.75 to 3.32 Å and 1 Ba at 3.68 Å"}, "shortest_distances_of_other_pairs_Å": {"Au–Au": 3.98}, "lowest_mixture_of_other_formulas": [{"formula": "BaAu3Ga4", "space_group": "P4/mmm", "share_of_atoms": 0.508, "formation_energy_eV_per_atom": -0.485, "structure_is_from": "Alexandria"}, {"formula": "AuGa2", "space_group": "Fm-3m", "share_of_atoms": 0.333, "formation_energy_eV_per_atom": -0.225, "structure_is_from": "the Materials Project"}, {"formula": "BaAuGa3", "space_group": "Cmcm", "share_of_atoms": 0.159, "formation_energy_eV_per_atom": -0.594, "structure_is_by_analogy": true}], "energy_above_that_mixture_meV_per_atom": 37}, "notes_on_the_results": {"notes": ["The relaxed crystal is itself among the listed phases, one from Alexandria.", "No lower state came from starting with parallel spins."]}, "run_times": {"relaxation_and_ground_state": ["The learned potential PET-MAD, first guess at the structure, which DFT may not use (21 atoms): 18 s on 4 vCPUs (Intel Xeon).", "Our DFT code, r²SCAN single point, 2 runs (21 atoms): 38 s (81 k-points, light settings) and 52 s (24 k-points, spin-polarised) on 4 vCPUs (Intel Xeon).", "Our DFT code, r²SCAN single point, 3 runs (21 atoms): from 18 s (81 k-points, spin-polarised, light settings) to 29 s (275 k-points) on 16 vCPUs (Intel Xeon), summing to 68 s.", "Our DFT code, r²SCAN relaxation, 2 runs (21 atoms): 28 s (84 k-points, 5 steps) and 45 s (275 k-points, 4 steps) on 16 vCPUs (Intel Xeon).", "Our DFT code, r²SCAN single point with band energies (21 atoms, 144 k-points, bands at 116 k-points): 73 s on 16 vCPUs (Intel Xeon).", "Our DFT code, r²SCAN single point with density of states (21 atoms, 45 k-points, 360-point k-mesh for the density of states): 31 s on 16 vCPUs (Intel Xeon).", "Our DFT code, r²SCAN+SOC single point with density of states (21 atoms, 45 k-points, 360-point k-mesh for the density of states): 2.5 min on 16 vCPUs (Intel Xeon).", "Together these used 1.9 vCPU-hours."]}}